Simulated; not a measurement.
{"material": "amorphous Fe₆₇B₂₅P₈", "nominal_atomic_percent": {"B": 25.0, "Fe": 67.0, "P": 8.0}, "how_its_cells_were_made": "The learned potential PET-OMat-S 1.0 cooled 4 melts of about 100 atoms (starting temperature 2200 to 2700 K) at 62 to 75 K/ps, with its pressure corrected to DFT's, to 45% of their starting temperature, and then to 300 K in a few ps. VASP, in r²SCAN at one k-point, with collinear spin from a ferromagnetic start, then relaxed each glass's atoms and volume at 0 K. So fast a quench leaves more disorder than a real glass has, and the composition may really crystallise or unmix.", "cell": "Number 3 of 4. One cell's values scatter about the glass's.", "atoms_in_the_cell": {"B": 24, "Fe": 65, "P": 8}, "structure": {"method": "A learned potential's quench, relaxed in r²SCAN by VASP.", "cubic_cell_side_angstrom": 9.939, "positions_angstrom": {"B": [[5.66, 5.3, 9.77], [0.44, 1.85, 0.65], [0.09, 4.94, 6.43], [1.36, 3.91, 5.66], [6.21, 5.17, 2.69], [8.63, 6.62, 8.75], [3.08, 8.01, 5.53], [9.43, 0.23, 3.47], [8.4, 9.04, 6.22], [8.66, 8.79, 2.57], [3.06, 5.88, 7.6], [0.51, 2.5, 4.64], [9.91, 4.65, 1.89], [4.79, 8.28, 5.72], [2.04, 1.75, 9.79], [0.64, 0.78, 7.36], [4.89, 8.35, 0.71], [0.36, 5.92, 7.93], [8.37, 2.61, 8.34], [7.73, 2.56, 2.07], [1.02, 7.47, 0.77], [2.69, 2.66, 8.38], [2.92, 9.5, 3.0], [6.04, 1.43, 8.27]], "Fe": [[2.12, 1.29, 1.83], [1.48, 3.75, 0.53], [1.72, 6.39, 6.15], [0.87, 9.03, 2.19], [6.06, 5.67, 4.65], [1.87, 5.8, 2.02], [4.25, 2.1, 9.71], [7.1, 2.35, 6.59], [6.84, 7.71, 5.54], [9.49, 0.69, 5.53], [0.05, 5.7, 0.1], [9.57, 2.87, 6.46], [3.06, 7.98, 1.64], [0.45, 0.05, 9.6], [6.29, 9.94, 6.66], [7.17, 7.24, 2.85], [2.21, 3.18, 3.68], [4.16, 4.62, 3.1], [8.79, 3.3, 0.44], [8.77, 0.76, 1.64], [0.5, 2.36, 8.58], [1.68, 4.31, 7.71], [7.65, 5.51, 0.71], [2.55, 0.5, 8.2], [2.0, 1.96, 6.23], [4.41, 6.87, 9.16], [5.08, 9.08, 3.72], [8.58, 0.66, 7.74], [6.05, 3.7, 1.32], [6.2, 1.38, 2.72], [9.59, 6.67, 2.5], [3.14, 8.05, 7.53], [6.61, 7.47, 9.85], [4.59, 6.34, 6.46], [3.53, 4.19, 5.71], [6.03, 3.37, 4.04], [7.45, 9.67, 4.1], [4.34, 0.24, 1.51], [8.77, 4.57, 8.14], [6.69, 1.55, 0.3], [4.07, 6.92, 4.03], [4.19, 4.38, 8.35], [1.77, 7.7, 3.99], [2.21, 6.19, 9.42], [0.13, 4.66, 4.17], [3.79, 1.39, 3.92], [6.71, 5.87, 7.89], [6.49, 3.53, 8.73], [9.06, 6.88, 6.55], [1.48, 0.52, 4.14], [5.14, 6.48, 1.67], [9.43, 8.3, 4.5], [0.05, 2.66, 2.55], [6.61, 9.23, 1.58], [7.9, 4.54, 5.76], [4.99, 9.68, 8.93], [7.8, 8.31, 7.98], [4.48, 2.15, 7.08], [0.54, 7.88, 8.46], [8.03, 4.43, 2.91], [3.8, 4.66, 0.73], [3.69, 0.11, 5.94], [8.89, 7.98, 0.63], [1.24, 9.03, 6.28], [8.27, 2.26, 4.18]], "P": [[5.65, 7.97, 7.58], [7.94, 9.74, 9.66], [4.15, 2.6, 2.05], [2.49, 8.63, 9.57], [5.81, 1.24, 4.94], [2.31, 5.42, 4.18], [8.39, 6.25, 4.45], [5.7, 4.22, 6.5]]}}, "density": {"method": "The volume that VASP's r²SCAN gave after the learned potential's quench.", "known_error": "Against 31 measured amorphous metals it was 3% high on average, and its root-mean-square error in a change was 9%.", "g_per_cm3": 7.0}}